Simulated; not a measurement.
{"formula": "PrMnGeO5", "space_group": "P-1", "property": "band gap", "method": {"name": "HSE06, without phonons or spin–orbit coupling", "program": "our DFT code", "known_error": "In our tests on 44 magnetic insulators of 3d metals, HSE06 missed the measured gap, mostly an edge of absorption, by 0.7 eV on average, and was usually too wide."}, "notes": ["Whether the gap is direct is judged in the zone of the magnetic cell, which is twice as large as the crystal's primitive cell and folds its bands.", "Real 4f levels can lie within the gap, and absorb light below it.", "Excitations within a partly filled d shell can absorb light far below this gap.", "The remaining notes are on the crystal's structure and ground state.", "Pr is calculated as trivalent, with its 4f electrons held in the core, so their moment and levels are left out. Its PAW file is pslibrary's, regenerated with an added f projector that was set by agreement with VASP.", "Pr's filled 4f level can really lie above the anions' bands, and narrow the gap greatly. Pr₂O₃'s measured optical gap is 3.9 eV (quoted by Boust et al., arXiv:2110.00400), while in our test HSE06 gave 5.3 with Pr's 4f shell frozen.", "r²SCAN+U can choose the wrong magnetic order, or give one to a crystal that really has none."], "values": {"band_gap_eV": 2.99, "gap_type": "indirect", "least_direct_gap_eV": 3.07, "sizes_of_the_largest_moments_within_atomic_spheres_μB": {"Mn": 3.29}}, "structure": {"cell": {"a": 5.68, "b": 5.749, "c": 6.968, "alpha": 106.29, "beta": 99.29, "gamma": 107.34}, "sites": [["Pr", "2i", 0.3498, 0.6898, 0.2202], ["Mn", "1a", 0, 0, 0], ["Mn", "1b", 0, 0, 0.5], ["Ge", "2i", 0.3033, 0.662, 0.7333], ["O", "2i", 0.0632, 0.6709, 0.8655], ["O", "2i", 0.0624, 0.9151, 0.238], ["O", "2i", 0.2675, 0.3497, 0.577], ["O", "2i", 0.3241, 0.8662, 0.5891], ["O", "2i", 0.4234, 0.258, 0.0621]], "relaxed_in": "r²SCAN+U (U = 1.7 eV on Mn)", "starting_structure": "a calculated one from the Materials Project"}, "ground_state": {"method": "r²SCAN+U", "program": "our DFT code", "energy_above_hull_meV_per_atom": 0, "band_gap_eV": 1.51, "magnetic_order_without_4f_moments": "antiferromagnetic"}, "run_times": {"this_property": ["Our DFT code, HSE06 single point with band energies (32 atoms, 18 k-points, bands at 6 k-points, spin-polarised): 16 min on 16 vCPUs (AMD EPYC)."]}}